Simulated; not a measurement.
{"formula": "BaPd(SO4)2", "space_group": "C2/m", "property": "point defect", "of": {"defect": "Cl on O's site", "site": ["O", "4i", 0.3637, 0, 0.0317]}, "method": {"name": "DD-RSH-CAM supercell at one k-point, with the atoms held where r²SCAN left them after a search in PBEsol, and corrected for its size", "program": "VASP 6.6.1, with our DFT code for the band gap and the permittivities, and pydefect 0.10.1 for the correction", "known_error": "Seventeen donors' levels were 0.19 eV from measured ones on average, but the six deeper than 0.1 eV were 0.4 off and the worst 1.7."}, "notes": ["VASP then ran DD-RSH-CAM on three of the defect's structures and on the perfect cell, with the atoms held. Those are the states that were stable in r²SCAN or might become so, and the hybrid hasn't tested any other charge. The valence-band top is the perfect cell's highest level, moved by r²SCAN's step from its k-point to the true top, and the gap of 6.7 eV is DD-RSH-CAM's by our DFT code. DD-RSH-CAM's share of exact exchange falls from 100% at short range to 35% at long range, which is the inverse of the crystal's electronic permittivity, and is half way between at 0.4 Å. Where a band edge is made of d levels whose shell isn't full, DD-RSH-CAM's gap can be far too wide: by 1 to 3 eV in the monoxides from MnO to NiO (Liu et al., 2020, J. Phys.: Condens. Matter 32, 015502). In our tests it is 0.7 eV too wide in TiO₂, whose shell is empty, and in LiCoO₂, whose cobalt has no moment, it is 6.5 eV where HSE06 gives 4.2.", "Only the nearest neighbours are listed, so longer bonds may be left out.", "The remaining notes are on the crystal's structure and ground state.", "In our tests on compounds of Rh, Ir, Pd, Pt or Au with oxygen or a halogen, the gap in r²SCAN was typically 30 to 50% narrower than HSE06's, which may itself be too wide."], "caution": "Some of these results are doubtful; see the notes after them.", "values": {"host_band_gap_eV": 6.71, "stable_charges": [1, -1], "transition_levels": [{"charges": "+1/-1", "above_valence_band_eV": 4.36, "below_conduction_band_eV": 2.34}]}, "structure": {"cell": {"a": 10.408, "b": 5.069, "c": 8.14, "beta": 118.7}, "sites": [["Ba", "2a", 0, 0, 0], ["Pd", "2c", 0, 0, 0.5], ["S", "4i", 0.406, 0, 0.232], ["O", "4i", 0.285, 0, 0.2724], ["O", "4i", 0.3637, 0, 0.0317], ["O", "8j", 0.0027, 0.2606, 0.314]], "relaxed_in": "r²SCAN", "starting_structure": "a calculated one from the Alexandria database"}, "ground_state": {"method": "r²SCAN", "program": "our DFT code", "energy_above_hull_meV_per_atom": 25, "magnetic_order": "none"}, "notes_on_the_results": {"notes": ["Charges from +1 to −1 were calculated, in a supercell of 48 atoms whose images lie 9.6 Å apart. There, at one mean-value k-point, away from Γ, VASP relaxed 13 defect structures with PBEsol, and then, with r²SCAN, the best at each charge that the defect held. A relaxation stops, often at its first step in the second functional, once it is predicted to gain under 4 meV more in the first or 8 meV in the second, and that gain is counted. One that runs out of steps may have up to 50 meV left. The size correction (after Kumagai and Oba) uses a static permittivity of 4.9 to 8.3 by axis. Of three sites it is on the one that is lowest at a charge of +1, by 0.04 and 0.04 eV in PBEsol. Its other charges were started only there, and on another site its levels may differ.", "As the Fermi level rises through the gap, the defect's charge goes from +1 to −1. (+1/−1) lies 4.36 eV above the valence-band top and 2.34 eV below the conduction-band bottom. It takes more than one electron at once (negative U), and there the charge 0 lies 0.20 eV higher.", "Counting from the valence-band top, the study from r²SCAN's energies, in HSE06's gap of 3.3 eV, has (+1/0) at 2.01 eV; (0/−1) at 2.07 eV. That puts (+1/0) 1.31 eV and (0/−1) 1.26 eV below HSE06's conduction-band bottom.", "At a charge of +1, it has 1 S at 2.04 Å, where O had 1 S at 1.47 Å, and lies 0.6 Å off the site. At a charge of −1, it has 4 S at 2.98 to 3.46 Å, 10 O at 3.05 to 3.34 Å, 1 Pd at 3.08 Å and 3 Ba at 3.10 to 3.31 Å, where O had 1 S at 1.47 Å, 4 O at 2.46 to 3.33 Å and 2 Ba at 2.98 Å, and lies 1.2 Å off the site.", "At a charge of −1, DD-RSH-CAM leaves a force of 1.7 eV/Å, net of any in the perfect cell, on an atom, so that state might gain up to some tenths of an eV by relaxing.", "At a charge of −1 at least one starting structure didn't settle, or rearranged the whole cell, and is left out."]}, "run_times": {"this_property": ["Our DFT code, r²SCAN DFPT permittivity and Born charges with their ground state (12 atoms, 100 k-points, further k-points of its own for the field's response): 21 s on 16 vCPUs (AMD EPYC).", "Our DFT code, RPA@r²SCAN dielectric matrix at one q-point with its ground state (12 atoms, 3 k-points, 786 empty bands, 150 eV screening cutoff): 16 s on 16 vCPUs (Intel Xeon).", "Our DFT code, DD-RSH-CAM single point (12 atoms, 60 k-points): 73 s on 16 vCPUs (Intel Xeon).", "Our DFT code, DD-RSH-CAM's screened stand-in single point with band energies (12 atoms, 60 k-points, bands at 2 k-points): 72 s on 16 vCPUs (Intel Xeon).", "Our DFT code, r²SCAN single point (12 atoms, 60 k-points): 12 s on 4 vCPUs (Intel Xeon).", "Our DFT code, HSE06 single point with band energies (12 atoms, 60 k-points, bands at 2 k-points): 52 s on 16 vCPUs (Intel Xeon).", "Our DFT code, r²SCAN single point with band energies (12 atoms, 100 k-points, bands at 4 k-points): 12 s on 4 vCPUs (Intel Xeon).", "Our DFT code, r²SCAN DFPT Γ-point phonons, permittivity and Born charges with their ground state (12 atoms, 100 k-points, further k-points of its own for the field's response): 56 s on 16 vCPUs (Intel Xeon).", "pydefect, finite-size charge corrections, 14 runs: 2 to 3 s each on 4 vCPUs (AMD EPYC), summing to 35 s.", "Its runs, timed or not, include those on the perfect crystal, and the semilocal search for the defect's structures."]}}